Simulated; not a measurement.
{"formula": "C12H16CdN2O10", "space_group": "P-1", "property": "refractive index and optical absorption", "method": {"name": "r²SCAN+rVV10 by independent particles, moved to HSE06's gap, without excitons, local fields, phonons or spin–orbit coupling", "program": "dft", "known_error": "In our tests on three crystals of molecules or rare-gas atoms the refractive index was 6 to 9% too high, partly because their relaxed cells are denser than the measured ones."}, "notes": ["Local fields, which are strong in a molecule or a molecular ion, would lower the index most along its bonds, and can halve the birefringence, though they hardly changed a carbonate's.", "The onsets rest on HSE06's gap, which is too narrow in such crystals, and leave out excitons, which lower a real edge and so take back much of that error, or reverse it. In our two tests, that gap lay 0.3 and 0.4 eV above the measured edge of absorption.", "Coordinates of k are in the reciprocal axes of the conventional cell.", "The remaining notes are on the crystal's structure and ground state.", "In a crystal of molecules, the gap in r²SCAN+rVV10 was typically 35 to 45% narrower than by G₀W₀ in our tests."], "values": {"refractive_index_at_long_wavelengths": 1.75, "electronic_permittivity": 3.06, "refractive_index_at_589_nm": 1.79, "refractive_index_at_589_nm_by_polarisation": {"at 24° from b": 1.53, "at 18° from c": 1.89, "at 19° from a": 1.93}, "birefringence_at_long_wavelengths": 0.353, "birefringence_at_589_nm": 0.396, "abbe_number": 23, "onset_of_direct_absorption_at_1_per_μm_eV": 4.13, "onset_above_band_gap_eV": 0.14, "onset_of_direct_absorption_at_10_per_μm_eV": 4.44, "direct_absorption_at_589_nm_per_μm": 0, "efficiency_of_an_ideal_solar_cell_0.5_μm_thick_by_direct_absorption_percent": 0.0}, "structure": {"cell": {"a": 7.212, "b": 7.074, "c": 8.828, "alpha": 72.55, "beta": 66.47, "gamma": 62.5}, "sites": [["N", "2i", 0.0575, 0.8606, 0.2548], ["H", "2i", 0.1655, 0.6597, 0.6815], ["H", "2i", 0.2291, 0.2318, 1.0092], ["H", "2i", 0.2535, 0.1378, 0.6204], ["H", "2i", 0.2616, 0.5534, 1.0028], ["H", "2i", 0.3096, 0.2206, 0.8167], ["H", "2i", 0.3727, 0.8541, 0.1499], ["H", "2i", 0.3964, 0.6681, 0.8373], ["H", "2i", 0.5184, 0.7117, 0.518], ["Cd", "1a", 0, 0, 0], ["C", "2i", 0.0612, 0.2539, 0.4526], ["C", "2i", 0.0966, 0.1762, 0.6075], ["C", "2i", 0.1377, 0.7138, 0.5607], ["C", "2i", 0.2365, 0.3037, 0.3029], ["C", "2i", 0.2514, 0.823, 0.2647], ["C", "2i", 0.297, 0.7537, 0.4161], ["O", "2i", 0.2074, 0.3544, 0.1628], ["O", "2i", 0.2622, 0.1446, 0.9266], ["O", "2i", 0.2487, 0.6734, 0.9106], ["O", "2i", 0.4014, 0.2956, 0.3276], ["O", "2i", 0.4969, 0.7287, 0.4091]], "relaxed_in": "r²SCAN+rVV10", "starting_structure": "a measured one from the Crystallography Open Database"}, "ground_state": {"method": "r²SCAN+rVV10", "program": "dft", "energy_above_hull_meV_per_atom": 151, "magnetic_order": "none"}, "notes_on_the_results": {"notes": ["Every transition is moved up by 0.82 eV, which makes the least direct gap 4.13 eV, as in HSE06. The band gap in HSE06 is 4.00 eV, and without phonons nothing is absorbed between the two.", "The transition across r²SCAN+rVV10's least direct gap, at a point near k = (0.14, 0.28, −0.13), is weak: its Kane energy 2|p|²/m is 0.04 eV, as a mean over polarisations. The first transition at that point whose mean Kane energy is 1 eV or more lies 0.46 eV higher.", "Some polarisation reaches 1 per μm at 4.13 eV, and at 4.48 eV all of them do, a spread of 0.35 eV. The first polarisation lies at 7° from a and the last at 27° from b, 82° apart.", "Up to 11 eV, the mean ε₂, smoothed by 0.1 eV, has 5 peaks, of which the lowest in energy and the most prominent are 2.9 at 4.6 eV, 2.3 at 5.3 eV, 3.0 at 6.6 eV and 2.0 at 8.5 eV.", "The remaining notes are on the crystal's structure and ground state.", "Its volume ends 6% smaller than in the measured structure from which it began. The calculation leaves out thermal and zero-point expansion."]}, "run_times": {"this_property": ["HSE06 single point with band energies (41 atoms, 18 k-points, bands at 7 k-points): 29 s on 16 vCPUs (Intel Xeon).", "r²SCAN+rVV10 single point with independent-particle optics (41 atoms, 48 k-points, 170 bands, k·p interpolation between the k-points): 48 s on 16 vCPUs (Intel Xeon).", "r²SCAN+rVV10 single point with independent-particle optics (41 atoms, 48 k-points, 1 k-point for the optics, 56 empty bands): 24 s on 16 vCPUs (Intel Xeon).", "Together these used 27 vCPU-minutes."]}}